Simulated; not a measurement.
{"formula": "BaSi7P10", "space_group": "P1", "property": "point defect", "of": {"defect": "Si on P's site", "site": ["P", "1a", 0.9178, 0.6393, 0.1659]}, "method": {"name": "r²SCAN supercell at one k-point, searched from several starting structures in PBEsol, corrected for its size, and set against HSE06's band edges", "program": "VASP 6.6.1, with our DFT code for the band edges and the permittivity, and pydefect 0.10.1 for the correction", "known_error": "This sort of defect wasn't checked systematically, but donors' levels deeper than 0.1 eV were 0.4 eV from measured ones on average, and anion vacancies' 0.6 eV; formation energies were 0.5 eV off for Schottky and Frenkel pairs, nearly all in halides, and a like calculation of neutral oxygen vacancies was 0.8 eV off."}, "notes": ["Only the nearest neighbours are listed, so longer bonds may be left out."], "structure": {"cell": {"a": 6.218, "b": 8.157, "c": 8.203, "alpha": 106.8, "beta": 98.75, "gamma": 105.32}, "sites": [["Ba", "1a", -0.002, 0.0011, 0.0004], ["Si", "1a", 0.0407, 0.825, 0.4482], ["Si", "1a", 0.2354, 0.586, 0.0878], ["Si", "1a", 0.4145, 0.2986, 0.7394], ["Si", "1a", 0.4861, 0.6427, 0.5236], ["Si", "1a", 0.5692, 0.0114, 0.3634], ["Si", "1a", 0.6651, 0.3833, 0.1722], ["Si", "1a", 0.9463, 0.4645, 0.6196], ["P", "1a", 0.1008, 0.3566, 0.8182], ["P", "1a", 0.2087, 0.7265, 0.6459], ["P", "1a", 0.2784, 0.092, 0.4575], ["P", "1a", 0.3527, 0.4327, 0.2535], ["P", "1a", 0.4493, 0.8453, 0.0837], ["P", "1a", 0.5436, 0.1678, 0.9136], ["P", "1a", 0.6659, 0.554, 0.7262], ["P", "1a", 0.7554, 0.9069, 0.5576], ["P", "1a", 0.8352, 0.255, 0.3486], ["P", "1a", 0.9178, 0.6393, 0.1659]], "relaxed_in": "r²SCAN", "starting_structure": "a calculated one from the Open Quantum Materials Database"}, "values": {"host_band_gap_eV": 1.38, "stable_charges": [1, -1], "further_charges_may_be_stable": true, "transition_levels": [{"charges": "+1/-1", "above_valence_band_eV": 0.9, "below_conduction_band_eV": 0.48}], "formation_energy_with_fermi_level_at_valence_band_top_eV": {"+1": 0.22, "0": 1.2, "-1": 2.03}, "formation_energy_with_fermi_level_in_mid_gap_eV": 0.91, "growth_for_these_energies": {"favours_the_defect": "most", "chemical_potentials_from_elements_at_0_K_eV": {"Si": 0.0, "P": -0.39}, "in_equilibrium_with": ["elemental Si", "solid BaSiP₂ from Alexandria"]}, "opposite_growth": {"chemical_potentials_from_elements_at_0_K_eV": {"Si": -0.41, "P": -0.03}, "in_equilibrium_with": ["solid SiP₂ from the Materials Project", "solid BaP₁₀ from the Materials Project"], "adds_to_formation_energy_eV": 0.78}, "capture_of_a_carrier": {"charge_before": -1, "captures": "hole", "zero_phonon_line_eV": 0.84, "relaxation_energy_eV": 0.27, "mean_phonon_energy_meV": 29, "huang_rhys_factor": 9.4, "classical_barrier_to_nonradiative_capture_eV": 0.3, "emission_peak_if_radiative_eV": 0.57, "emission_width_at_300_K_eV": 0.29}}, "ground_state": {"method": "r²SCAN", "program": "our DFT code", "energy_above_hull_meV_per_atom": 0, "magnetic_order": "none"}, "notes_on_the_results": {"notes": ["Charges from +1 to −1 were calculated, in a supercell of 54 atoms whose images lie 9.6 Å apart. There, at one mean-value k-point, away from Γ, VASP relaxed eleven defect structures with PBEsol, and then, with r²SCAN, the best at each charge that the defect held. A relaxation stops, often at its first step in the second functional, once it is predicted to gain under 4 meV more in the first or 8 meV in the second, and that gain is counted. One that runs out of steps may have up to 50 meV left. The size correction (after Kumagai and Oba) uses a static permittivity of 13.2 to 14.4 by axis. Of three sites it is on the one that is lowest at a charge of −1, by 0.15 and 0.62 eV in PBEsol. Its other charges were started only there, and on another site its levels may differ. Of the ten sites that P has, only three were calculated.", "Aligned by the mean electrostatic potential, HSE06's valence-band top lies 0.29 eV below r²SCAN's, and its conduction-band bottom 0.09 eV above r²SCAN's, whose gap is 1.00 eV with the supercell's settings. Unless it is said below, a deep level stays put while those edges move, so its depth changes by that edge's shift.", "The level (+1/−1) takes more than one electron at once, but there the charge 0 lies 0.07 eV higher, so near that a negative U isn't shown.", "At a charge of −1, it has 3 Si at 2.31 Å, where P had 3 Si at 2.25 to 2.28 Å. At a charge of +1, it has 3 Si at 2.32 to 2.48 Å and 1 P at 2.44 Å, where P had 3 Si at 2.25 to 2.28 Å, and lies 0.4 Å off the site, and one P atom has moved 1.1 Å towards the defect's site.", "At a charge of −1 the defect can capture a hole from the valence-band top, which frees 0.84 eV. The atoms then move, by 3.8 amu^½ Å in mass-weighted distance, and give 0.27 eV to phonons, so the emission peaks at 0.57 eV. Of that relaxation, 0.05 eV is the correction for the cell's size, mostly for the ions' polarisation beyond it. The motion and its forces are only those within the cell. By the forces that set off that motion, the phonons' mean energy is 29 meV, and so the Huang–Rhys factor is 9.4. That makes the band 0.21 eV wide at half its height in the cold, and 0.29 eV at 300 K. The two states' parabolas cross 0.30 eV up, which is the classical barrier to capture without light. Any error in HSE06's gap passes into these energies. This capture is at the level (0/−1), 0.84 eV above the valence-band top and 0.54 eV below the conduction-band bottom. That isn't among the levels above, since the state at a charge of 0 misses being stable by 0.07 eV where it comes nearest. In that state, with one unpaired electron and 61% of the atoms' spin on one Si and one P, it has 3 Si at 2.32 to 2.37 Å, where P had 3 Si at 2.25 to 2.28 Å. Stiff modes rule the phonons' mean energy, so the Huang–Rhys factor is a lower bound. In our tests in GaN, this method's emission peaks were 0.15 to 0.9 eV too low.", "The remaining notes are on the crystal's structure and ground state.", "At its size, the gap in r²SCAN is typically 20 to 40% too narrow, by our tests, and can be under half the real one."]}, "run_times": {"this_property": ["Our DFT code, r²SCAN single point (18 atoms, 36 k-points): 16 s on 4 vCPUs (AMD EPYC).", "Our DFT code, HSE06 single point with band energies (18 atoms, 45 k-points, bands at 5 k-points): 11 min on 32 vCPUs (AMD EPYC).", "Our DFT code, r²SCAN single point with band energies (18 atoms, 60 k-points, bands at 4 k-points): 9 s on 16 vCPUs (AMD EPYC).", "Our DFT code, r²SCAN DFPT Γ-point phonons, permittivity and Born charges with their ground state (18 atoms, 80 k-points, further k-points of its own for the field's response): 3.5 min on 16 vCPUs (AMD EPYC).", "pydefect, finite-size charge corrections, 11 runs: 2 to 3 s each on 4 vCPUs, summing to 23 s.", "Its runs, timed or not, include those on the perfect crystal, and any on an element, but not those behind its hull of competing phases."]}}